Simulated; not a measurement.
{"formula": "AlV4S8", "space_group": "F-43m", "property": "Raman spectrum", "method": {"name": "harmonic modes at Γ, from force constants by displacements in r²SCAN", "program": "The DFT code, with our own scripts for the modes and their symmetries", "known_error": "In our tests on 8 metals, half of 23 measured Raman lines were met within 2.1%, but three were 13 to 15% off."}, "notes": ["Only a few kinds of bond are examined in naming a mode's motion, so it may also stretch others.", "The lines' areas aren't calculated.", "Scattering by magnons is left out.", "The k-points can move a metal's low modes far: in our tests a denser mesh raised one by half in one metal, and made a large imaginary one real in another.", "The remaining notes are on the crystal's structure and ground state.", "Without a U, r²SCAN can turn an insulating sulfide or selenide with moments into a metal, as r²SCAN did GaV₄S₈ in our tests, though most such metals had no gap in HSE06 either.", "r²SCAN can give a metal moments that are too large, or that the real one lacks, and can choose the wrong order."], "caution": "Some of these results are doubtful; see the notes after them.", "structure": {"cell": {"a": 9.701}, "sites": [["Al", "4a", 0, 0, 0], ["V", "16e", 0.3939, 0.3939, 0.3939], ["S", "16e", 0.1346, 0.1346, 0.1346], ["S", "16e", 0.6284, 0.6284, 0.6284]], "relaxed_in": "r²SCAN", "starting_structure": "a calculated one from the Materials Project"}, "values": {"lines_allowed_by_symmetry": 12, "strongest_line_cm-1": null, "strongest_line_percent_of_area": null, "strongest_line_efficiency_1e-9_per_cm_per_sr": null, "total_efficiency_1e-9_per_cm_per_sr": null, "lines": [{"frequency_cm-1": 178, "symmetry": "T2", "kinetic_energy_and_motion": "V 51%, S 28%, Al 21%"}, {"frequency_cm-1": 196, "symmetry": "E", "kinetic_energy_and_motion": "S 56%, V 44%"}, {"frequency_cm-1": 204, "symmetry": "T2", "kinetic_energy_and_motion": "S 67%, V 21%"}, {"frequency_cm-1": 223, "symmetry": "A1", "kinetic_energy_and_motion": "V 72%, S 28%"}, {"frequency_cm-1": 247, "symmetry": "T2", "kinetic_energy_and_motion": "S 74%, V 26%; stretches V–S"}, {"frequency_cm-1": 254, "symmetry": "E", "kinetic_energy_and_motion": "S 87%"}, {"frequency_cm-1": 313, "symmetry": "T2", "kinetic_energy_and_motion": "S 78%, V 18%; stretches V–S"}, {"frequency_cm-1": 319, "symmetry": "E", "kinetic_energy_and_motion": "S 56%, V 44%; stretches V–S"}, {"frequency_cm-1": 398, "symmetry": "A1", "kinetic_energy_and_motion": "S 91%"}, {"frequency_cm-1": 416, "symmetry": "A1", "kinetic_energy_and_motion": "S 81%, V 19%; stretches V–S"}, {"frequency_cm-1": 441, "symmetry": "T2", "kinetic_energy_and_motion": "Al 55%, S 45%; stretches Al–S"}, {"frequency_cm-1": 458, "symmetry": "T2", "kinetic_energy_and_motion": "S 57%, V 42%; stretches V–S"}], "optical_modes_by_where_symmetry_allows_them": {"Raman": "3A1 + 3E", "Raman and infrared": "6T2", "neither Raman nor infrared": "3T1"}}, "ground_state": {"method": "r²SCAN", "program": "dft", "energy_above_hull_meV_per_atom": 0, "magnetic_order": "ferromagnetic"}, "notes_on_the_results": {"notes": ["In r²SCAN the crystal has no gap, so any laser would be in resonance.", "Its harmonic spectrum, by frozen waves, has a mode of 49i cm⁻¹ at W, so the crystal may distort at 0 K, and all of this is for the undistorted structure. r²SCAN can invent an imaginary mode in a magnetic metal: in our test it gave a stable ferromagnet (hcp Co) a large one, in two programs.", "The remaining notes are on the crystal's structure and ground state.", "The V ions lie on a symmetry axis and, by a rough count from the net moment, may have their d level partly filled, and no run started from a Jahn–Teller distortion that alternates from ion to ion. So r²SCAN could have missed a gap that needs such a distortion, or an order of the orbitals or charges."]}, "run_times": {"this_property": ["r²SCAN finite-difference Γ-point phonons with their ground state (13 atoms, 7×7×7 k-mesh, spin-polarised): 4.0 min on 16 vCPUs (AMD EPYC)."]}}